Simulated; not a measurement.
{"formula": "Cs2Hg3Se4", "space_group": "Ibam", "property": "phonon spectrum", "method": {"name": "harmonic phonons by finite displacements in r²SCAN+rVV10", "program": "The DFT code for the forces and phonopy 4.13 for the interpolation, with our own scripts for the force constants and sums", "known_error": "In our tests of r²SCAN on insulators without moments, the highest optical frequency at Γ, without any longitudinal shift, was typically 1.3% from the measured one (91 crystals) and the entropy at 298 K 1.2% (62), with nine in ten within about 6 and 4%, but one soft polar mode was 30% too low."}, "notes": ["The force constants are from frozen waves at 5 distinct wavevectors, on a superlattice that is at least 12 Å across.", "The LO–TO splitting is from Born charges and ε∞ found by perturbation theory with r²SCAN.", "The optical frequencies at Γ are without the shift of the longitudinal modes.", "The sums over the modes are given whether or not the crystal survives to each temperature, and leave out anharmonicity and thermal expansion.", "An instability between the calculated wavevectors could be missed, as could a weak one to a uniform strain.", "The Debye temperature is that of a Debye spectrum with the same mean frequency, and can lie far from the usual one, which rests on the sound waves.", "The dispersion's lines are in the reciprocal axes of the conventional cell, and run from Γ up to the wave that doubles the primitive cell. A point with * is interpolated, which is least sure for the lowest branches, and can make a real mode imaginary. At ζ = 0 the longitudinal modes have their shift for that direction.", "Wavevectors q are in the reciprocal axes of the conventional cell.", "The values leave out spin–orbit coupling.", "The remaining notes are on the crystal's structure and ground state.", "The gap in r²SCAN+rVV10 is typically 20 to 30% too narrow, by our tests."], "values": {"has_imaginary_modes": false, "highest_frequency_cm-1": 245, "optical_frequencies_at_gamma_cm-1": [22, 27, 31, 32, 33, 33, 34, 35, 37, 37, 40, 40, 42, 42, 45, 46, 47, 49, 55, 59, 59, 59, 59, 61, 62, 66, 68, 70, 71, 75, 78, 79, 82, 89, 94, 128, 138, 140, 141, 143, 144, 148, 149, 187, 188, 189, 194, 233, 234, 236, 240], "highest_longitudinal_frequency_at_gamma_cm-1": 245, "frequencies_at_zone_boundary_cm-1": {"q = (0, 0, 1)": [13, 18, 24, 26, 27, 29, 32, 34, 34, 36, 37, 37, 39, 39, 40, 42, 42, 48, 48, 49, 50, 52, 52, 54, 54, 57, 59, 65, 67, 68, 68, 70, 81, 83, 84, 87, 89, 92, 131, 134, 137, 140, 148, 150, 151, 152, 185, 189, 191, 194, 231, 236, 238, 242], "q = (0, 1/2, 1/2)": [19, 19, 22, 22, 29, 29, 30, 30, 35, 35, 38, 38, 40, 40, 42, 42, 45, 45, 47, 47, 51, 51, 53, 53, 62, 62, 64, 64, 64, 64, 72, 72, 76, 76, 88, 88, 92, 92, 131, 131, 142, 142, 148, 148, 150, 150, 187, 187, 192, 192, 234, 234, 240, 240], "q = (1/2, 1/2, 0)": [21, 22, 26, 26, 31, 31, 32, 32, 34, 36, 36, 36, 37, 39, 39, 43, 43, 44, 46, 46, 48, 51, 52, 53, 55, 57, 58, 62, 63, 71, 72, 73, 76, 79, 83, 83, 87, 87, 132, 137, 138, 143, 144, 147, 148, 151, 190, 191, 191, 194, 233, 235, 238, 242], "q = (1/2, 0, 1/2)": [23, 23, 24, 24, 30, 30, 32, 32, 34, 34, 37, 37, 38, 38, 41, 41, 43, 43, 46, 46, 51, 51, 52, 52, 56, 56, 60, 60, 70, 70, 74, 74, 75, 75, 82, 82, 88, 88, 134, 134, 140, 140, 146, 146, 149, 149, 191, 191, 192, 192, 234, 234, 240, 240]}, "dispersion_cm-1": {"(ζ, 0, 0)": {"ζ = 0": [0, 0, 0, 22, 27, 31, 32, 33, 33, 34, 35, 37, 37, 40, 41, 42, 42, 45, 47, 48, 49, 55, 59, 59, 59, 59, 61, 66, 68, 70, 71, 75, 78, 78, 79, 82, 89, 94, 128, 140, 141, 143, 144, 148, 149, 150, 187, 188, 189, 194, 234, 236, 240, 245], "ζ = 1/2*": [22, 23, 24, 24, 30, 31, 32, 32, 34, 35, 36, 37, 39, 39, 40, 41, 43, 43, 45, 45, 51, 52, 52, 53, 54, 56, 60, 61, 66, 71, 72, 73, 73, 81, 81, 81, 85, 90, 132, 138, 138, 142, 144, 148, 149, 150, 190, 191, 191, 194, 233, 235, 238, 242], "ζ = 1": [13, 18, 24, 26, 27, 29, 32, 34, 34, 36, 37, 37, 39, 39, 40, 42, 42, 48, 48, 49, 50, 52, 52, 54, 54, 57, 59, 65, 67, 68, 68, 70, 81, 83, 84, 87, 89, 92, 131, 134, 137, 140, 148, 150, 151, 152, 185, 189, 191, 194, 231, 236, 238, 242]}, "(0, ζ, 0)": {"ζ = 0": [0, 0, 0, 27, 31, 32, 33, 33, 34, 35, 37, 37, 40, 40, 41, 42, 43, 45, 46, 47, 49, 56, 59, 59, 59, 59, 61, 62, 66, 68, 70, 71, 75, 78, 82, 89, 94, 102, 128, 138, 140, 141, 144, 148, 149, 158, 188, 188, 189, 194, 233, 234, 236, 240], "ζ = 1/2*": [17, 19, 22, 27, 27, 28, 30, 31, 32, 37, 38, 39, 40, 41, 42, 44, 45, 46, 47, 48, 51, 54, 54, 54, 56, 59, 62, 64, 65, 69, 70, 71, 76, 77, 86, 87, 90, 98, 130, 133, 140, 142, 146, 148, 149, 156, 186, 188, 192, 193, 232, 235, 237, 241], "ζ = 1": [13, 18, 24, 26, 27, 29, 32, 34, 34, 36, 37, 37, 39, 39, 40, 42, 42, 48, 48, 49, 50, 52, 52, 54, 54, 57, 59, 65, 67, 68, 68, 70, 81, 83, 84, 87, 89, 92, 131, 134, 137, 140, 148, 150, 151, 152, 185, 189, 191, 194, 231, 236, 238, 242]}, "(0, 0, ζ)": {"ζ = 0": [0, 0, 0, 22, 27, 31, 32, 33, 33, 34, 35, 37, 37, 40, 42, 42, 42, 45, 46, 47, 49, 55, 59, 59, 59, 59, 62, 66, 66, 70, 71, 75, 78, 79, 79, 82, 89, 94, 128, 138, 140, 143, 144, 148, 148, 149, 187, 188, 189, 194, 233, 234, 240, 242], "ζ = 1/2*": [12, 12, 23, 25, 26, 29, 29, 32, 33, 34, 35, 36, 38, 38, 40, 42, 45, 46, 46, 50, 50, 51, 53, 54, 56, 58, 65, 65, 70, 70, 71, 71, 78, 81, 81, 83, 90, 93, 129, 135, 139, 142, 148, 148, 149, 150, 186, 188, 190, 194, 232, 235, 239, 242], "ζ = 1": [13, 18, 24, 26, 27, 29, 32, 34, 34, 36, 37, 37, 39, 39, 40, 42, 42, 48, 48, 49, 50, 52, 52, 54, 54, 57, 59, 65, 67, 68, 68, 70, 81, 83, 84, 87, 89, 92, 131, 134, 137, 140, 148, 150, 151, 152, 185, 189, 191, 194, 231, 236, 238, 242]}}, "density_of_states": {"bin_width_cm-1": 20, "percent_of_modes": [2, 23, 23, 14, 8, 0, 5, 10, 0, 7, 0, 6, 1]}, "mean_frequency_cm-1": 88, "mean_frequency_by_element_cm-1": {"Cs": 53, "Hg": 64, "Se": 124}, "debye_temperature_of_the_mean_frequency_K": 169, "widest_gap_cm-1": 37, "branch_groups": [{"branches": 38, "range_cm-1": [0, 102], "kinetic_energy_percent": {"Hg": 40, "Cs": 31, "Se": 28}}, {"branches": 8, "range_cm-1": [128, 158], "kinetic_energy_percent": {"Se": 86, "Hg": 14}}, {"branches": 4, "range_cm-1": [185, 194], "kinetic_energy_percent": {"Se": 100}}, {"branches": 4, "range_cm-1": [231, 245], "kinetic_energy_percent": {"Se": 59, "Hg": 41}}], "zero_point_energy_meV_per_atom": 16.4, "vibrational_free_energy_meV_per_atom": {"50 K": 13, "100 K": 2, "200 K": -35, "298 K": -84, "600 K": -280, "1000 K": -599}, "vibrational_entropy_J_per_K_mol_atoms": {"50 K": 14.6, "100 K": 27.5, "200 K": 43.2, "298 K": 52.8, "600 K": 70.1, "1000 K": 82.8}, "isochoric_heat_capacity_J_per_K_mol_atoms": {"50 K": 16.0, "100 K": 21.1, "200 K": 23.8, "298 K": 24.4, "600 K": 24.8, "1000 K": 24.9}, "isochoric_specific_heat_at_298_K_J_per_g_K": 0.185, "mean_on_site_force_constant_N_per_m": {"Cs": 25, "Hg": 93, "Se": 90}, "rms_displacement_along_one_axis_at_298_K_Å": {"Cs": 0.17, "Hg": 0.176, "Se": 0.15}, "rms_displacement_along_one_axis_at_0_K_Å": {"Cs": 0.052, "Hg": 0.046, "Se": 0.051}, "rms_displacement_by_axis_at_298_K_Å": {"Cs": {"a": 0.183, "b": 0.148, "c": 0.175}, "Hg": {"a": 0.155, "b": 0.205, "c": 0.162}, "Se": {"a": 0.152, "b": 0.149, "c": 0.149}}}, "structure": {"cell": {"a": 6.456, "b": 12.11, "c": 14.77}, "sites": [["Cs", "8j", 0.2326, 0.3811, 0], ["Hg", "4a", 0, 0, 0.25], ["Hg", "8g", 0, 0.3366, 0.25], ["Se", "16k", 0.2184, 0.133, 0.1385]], "relaxed_in": "r²SCAN+rVV10", "starting_structure": "a calculated one from the Materials Project"}, "ground_state": {"method": "r²SCAN+rVV10", "program": "dft", "energy_above_hull_meV_per_atom": 0, "magnetic_order": "none"}, "notes_on_the_results": {"notes": ["The zone's boundary is listed only where a wave doubles the cell. The softest mode there has 94% of its kinetic energy on Hg, and moves the atoms mostly along b. Hg moves furthest."]}, "run_times": {"this_property": ["r²SCAN+rVV10 single point, 68 runs: from 25 s (18 atoms, 64 k-points) to 76 s (36 atoms, 32 k-points) on 16 vCPUs, summing to 58 min.", "r²SCAN DFPT permittivity and Born charges with their ground state (18 atoms, 45 k-points, further k-points of its own for the field's response): 47 s on 16 vCPUs (AMD EPYC).", "phonopy, phonon spectrum and thermal properties from given force constants (18 atoms): 4 s on 4 vCPUs (AMD EPYC).", "phonopy, phonon density of states from given force constants (18 atoms): 2 s on 4 vCPUs (AMD EPYC).", "phonopy, phonon dispersion from given force constants (18 atoms): 2 s on 4 vCPUs (AMD EPYC).", "Together these used 16 vCPU-hours."]}}